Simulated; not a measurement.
{"formula": "Cs2MnSe2", "space_group": "Ibam", "property": "magnetocrystalline anisotropy and orbital moments", "method": {"name": "r²SCAN with spin–orbit coupling, in the projected form, by second variation", "program": "dft", "known_error": "On insulators with first-row d³ or high-spin d⁵ ions in our tests, it missed the measured anisotropy by up to 0.35 meV per magnetic atom. On eight of those in the DFT code, second variation missed by up to 0.13 meV, which was half of that crystal's measured value, and gave the wrong sign for one with a tiny anisotropy. r²SCAN has no unique form for spins that can tilt. On 60 random magnets with small cells, in the DFT code but with older PAW data and coarser k-meshes, the spin–orbit part in its multicollinear form, which we trust less, differed from the projected form's by a median of 21%, and had the other sign for 6. In the projected form, second variation came within 10% of self-consistent runs for 56 of the 58 of those that had both."}, "notes": ["These values belong to the calculated collinear order, which may well not be the real one, and another order would have others.", "The anisotropy is for 0 K, and includes the dipolar energy. We haven't tested the orbital moments against measurements.", "The remaining notes are on the crystal's structure and ground state.", "Without a U, the gap in r²SCAN+rVV10 of a compound with moments on an open d shell can be several times too narrow.", "r²SCAN+rVV10 can choose the wrong magnetic order, or give one to a crystal that really has none."], "caution": "Some of these results are doubtful; see the notes after them.", "values": {"anisotropy_constant_MJ_per_m3": 0.009, "anisotropy_energy_meV_per_magnetic_atom": 0.01, "easy_axis": "a", "hard_axis": "c", "direction_is_clear_of_the_known_error": false, "orbital_moments_μB": {"spins along a": {"Mn": 0.016}, "spins along b": {"Mn": 0.015}}}, "structure": {"cell": {"a": 7.535, "b": 14.323, "c": 6.596}, "sites": [["Cs", "8j", 0.1612, 0.3512, 0], ["Mn", "4a", 0, 0, 0.25], ["Se", "8j", 0.1796, 0.0972, 0]], "relaxed_in": "r²SCAN+rVV10", "starting_structure": "a measured one from the Crystallography Open Database"}, "ground_state": {"method": "r²SCAN+rVV10", "program": "dft", "energy_above_hull_meV_per_atom": 0, "magnetic_order": "antiferromagnetic"}, "notes_on_the_results": {"notes": ["In the calculated order, spins are opposed in all of the Mn–Mn pairs at 3.30 Å. The real crystal's pattern can be another.", "Spin–orbit coupling is added to the collinear state by second variation. In r²SCAN the spin moments within atomic spheres are Mn ±4.21 μB. Without spin–orbit coupling, and on a rough k-mesh, the gap is about 2.6 eV.", "The easiest direction comes out as a. Spins along b cost 0.0100 meV per magnetic atom more, and along c, the hardest, 0.1935. The barrier between the first two is K = 0.0090 MJ/m³. K is less than semilocal functionals usually miss by in an insulator, so which direction is easier isn't settled.", "In meV per magnetic atom, the energy along b less that along a is made of +0.0090 from spin–orbit coupling in second variation and +0.0010 from the dipolar fields between the atoms (without a sample's shape). Half the change in each element's spin–orbit energy is Cs −0.0025, Mn +0.0023, Se +0.0094. That splits what two elements cause together equally between them, and would add up to the first part if second order were exact.", "Orbital moments are means over a site's atoms, projected on orthogonalised (Löwdin) atomic orbitals, in second variation, and positive where parallel to the atom's spin.", "The dipolar part is summed over the spin density of the run without spin–orbit coupling. It leaves out each atom's field on itself, taking an atom to be all the points that lie nearest to it. With touching spheres as the atoms, it would be +0.0015 meV per magnetic atom, in place of +0.0010.", "In its projected form, r²SCAN sees the spin density only along the direction that is being tested, so a tilt of the spins away from that direction has no exchange field.", "The finest k-mesh has 256 points, with a smearing of 0.05 eV. The directions are compared by their free energies at that smearing. The PAW data and the cutoff, of 528 eV, are the defaults of the DFT code."]}, "run_times": {"this_property": ["r²SCAN single point (10 atoms, 32 k-points, spin-polarised): 20 s on 4 vCPUs (Intel Xeon).", "NumPy and SciPy, dipolar sum over the spin density: 9 s on 4 vCPUs (Intel Xeon).", "r²SCAN single point with force-theorem magnetic anisotropy, continued from the converged state, 2 runs (10 atoms, 32 k-points, spin-polarised): 68 s and 2.5 min (256-point k-mesh for the non-self-consistent bands) on 4 vCPUs (Intel Xeon).", "Together these used 16 vCPU-minutes."]}}